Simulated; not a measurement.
{"formula": "MgZrZn6", "space_group": "Amm2", "property": "electric field gradients and quadrupole couplings", "method": {"name": "r²SCAN", "program": "dft", "known_error": "In our tests on 74 crystals, 83 quadrupole couplings of various elements lay typically 10% from the measured ones, and within 25% four times in five, though small ones can be far off."}, "notes": ["The gradients are for atoms at rest. Vzz is the tensor's principal value of largest size. A coupling is the size of eQVzz/h, for the isotope's tabulated quadrupole moment Q (Stone, IAEA, INDC(NDS)-0833, 2021). A site's number counts its element's sites in the structure's order."], "caution": "Some of these results are doubtful; see the notes after them.", "structure": {"cell": {"a": 4.257, "b": 6.428, "c": 9.339}, "sites": [["Mg", "2a", 0, 0, 0], ["Zr", "2b", 0.5, 0, 0.2546], ["Zn", "2a", 0, 0, 0.4492], ["Zn", "2b", 0.5, 0, 0.8038], ["Zn", "4d", 0, 0.2057, 0.7242], ["Zn", "4e", 0.5, 0.2051, 0.5321]], "relaxed_in": "r²SCAN", "starting_structure": "a calculated one from the Alexandria database"}, "values": {"sites": {"Mg": {"Vzz_1e21_V_per_m2": 1.11, "asymmetry": 0.23, "isotope": "25Mg", "quadrupole_coupling_size_MHz": 5.36, "highest_NQR_line_MHz": 1.59}, "Zr": {"Vzz_1e21_V_per_m2": 2.63, "asymmetry": 0.56, "isotope": "91Zr", "quadrupole_coupling_size_MHz": 11.2, "highest_NQR_line_MHz": 3.18}, "Zn1": {"Vzz_1e21_V_per_m2": -4.73, "asymmetry": 0.68, "Vzz_axis": "along a", "isotope": "67Zn", "quadrupole_coupling_size_MHz": 13.9, "highest_NQR_line_MHz": 3.89}, "Zn2": {"Vzz_1e21_V_per_m2": 4.79, "asymmetry": 0.26, "Vzz_axis": "along c", "isotope": "67Zn", "quadrupole_coupling_size_MHz": 14.1, "highest_NQR_line_MHz": 4.19}, "Zn3": {"Vzz_1e21_V_per_m2": 3.95, "asymmetry": 0.27, "Vzz_axis": "towards a neighbouring Zn", "isotope": "67Zn", "quadrupole_coupling_size_MHz": 11.6, "highest_NQR_line_MHz": 3.45}, "Zn4": {"Vzz_1e21_V_per_m2": -6.31, "asymmetry": 0.27, "Vzz_axis": "towards a neighbouring Zr", "isotope": "67Zn", "quadrupole_coupling_size_MHz": 18.6, "highest_NQR_line_MHz": 5.5}}}, "ground_state": {"method": "r²SCAN", "program": "dft", "energy_above_hull_meV_per_atom": 57, "magnetic_order": "none"}, "notes_on_the_results": {"notes": ["At Mg and Zr, a coarser mesh of k-points may change the gradient by up to a quarter, or by 0.04 × 10²¹ V/m² where it is small."]}, "run_times": {"this_property": ["r²SCAN single point with electric field gradients, 2 runs (8 atoms): 21 s (1,536 k-points) and 26 s (3,024 k-points) on 16 vCPUs (AMD EPYC)."]}}